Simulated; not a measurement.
{"formula": "TiAg3Zn12", "space_group": "P4/mmm", "property": "vacancy", "of": {"defect": "Zn vacancy", "site": ["Zn", "2h", 0.5, 0.5, 0.2548], "charge": 0}, "method": {"name": "r²SCAN supercell, relaxed in a fixed cell", "program": "dft", "known_error": "In 25 pure metals the vacancy's energy was 0.3 eV from the measured one on average and up to 1.1 eV off; no alloy or metallic compound was checked, and of magnetic compounds only two oxides, whose O vacancies were 0.3 and 0.9 eV too high."}, "notes": ["It is in a supercell of 80 atoms that repeats every 9.0 Å.", "In the compound the chemical potential of Zn is at most its element's, and wherever it is lower, the vacancy costs less by as much.", "An element's sites are numbered in the order in which the structure lists them."], "values": {"formation_energy_with_its_atom_put_in_its_element_eV": 0.13, "the_same_with_no_atom_moved_eV": 0.26, "element_as": "hcp Zn (space group P6_3/mmc)", "change_of_net_moment_muB": 0.0}, "structure": {"cell": {"a": 4.029, "c": 14.582}, "sites": [["Ti", "1a", 0, 0, 0], ["Ag", "1b", 0, 0, 0.5], ["Ag", "2g", 0, 0, 0.2464], ["Zn", "1c", 0.5, 0.5, 0], ["Zn", "1d", 0.5, 0.5, 0.5], ["Zn", "2h", 0.5, 0.5, 0.2548], ["Zn", "4i", 0, 0.5, 0.1239], ["Zn", "4i", 0, 0.5, 0.3749]], "relaxed_in": "r²SCAN", "starting_structure": "a calculated one from the Alexandria database"}, "ground_state": {"method": "r²SCAN", "program": "dft", "energy_above_hull_meV_per_atom": 32, "magnetic_order": "none"}, "notes_on_the_results": {"notes": ["Of the sites that DFT relaxed, the cheapest is Zn3. The energy with no atom moved is rough, since it adds the gain by relaxing as found on the relaxation's coarser k-points.", "Relaxing moves the nearest atoms: 8 Zn by 0.02 to 0.15 Å inwards; 4 Ag by 0.04 Å outwards.", "The final run's finer k-points lowered the vacancy's energy by 0.11 eV, which is included. A learned potential (PET-OMat) gave DFT its first guesses, and found no other low minimum by pushing the atoms around this vacancy. Also relaxed: Zn5, 0.05 eV higher (its largest move is Ag's 0.25 Å); Zn2, 0.18 eV higher (its largest move is Zn's 0.11 Å); Zn4, 0.86 eV higher (its largest move is Zn's 0.13 Å). Part of that comparison is only on the relaxation's coarser k-points. A further site was relaxed only with that potential, which puts Zn1 higher, though it can misrank them."]}, "run_times": {"this_property": ["The learned potential PET-OMat, relaxations of a supercell with a vacancy (79 atoms, 5 defect positions): 59 s on 16 vCPUs (AMD EPYC).", "r²SCAN relaxation in a fixed cell, 5 runs (18 k-points, 4 steps): from 42 s to 3.9 min (both of those: 79 atoms) on 16 vCPUs, summing to 9.8 min.", "r²SCAN single point, 15 runs: from 52 s (79 atoms, 18 k-points) to 9.2 min (79 atoms, 18 k-points, spin-polarised) on 16 vCPUs, summing to 62 min.", "r²SCAN single point (16 atoms, 90 k-points): 22 s on 4 vCPUs (AMD EPYC).", "Together these used 19 vCPU-hours.", "Its runs, timed or not, include those on the perfect crystal, but not any shared ones behind its element's energy."]}}